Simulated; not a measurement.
{"formula": "MoNiRu2", "space_group": "P4/mmm", "property": "electric field gradients and quadrupole couplings", "method": {"name": "r²SCAN", "program": "our DFT code", "known_error": "In our tests on 74 crystals, 83 quadrupole couplings of various elements lay typically 10% from the measured ones, and within 25% four times in five, though small ones can be far off."}, "notes": ["The gradients are for atoms at rest. Vzz is the tensor's principal value of largest size. A coupling is the size of eQVzz/h, for the isotope's tabulated quadrupole moment Q (Stone, IAEA, INDC(NDS)-0833, 2021).", "The gradient at Ni is less sure than the known error says. In our repeats of gradients over 0.3 × 10²¹ V/m² that passed our other checks, our DFT code's and VASP's sizes differed by over a quarter at 17 of 48 sites of Ni and 12 of 44 of Ir, against 4% of all others."], "caution": "Some of these results are doubtful; see the notes after them.", "structure": {"cell": {"a": 3.807, "c": 3.65}, "sites": [["Mo", "1a", 0, 0, 0], ["Ni", "1c", 0.5, 0.5, 0], ["Ru", "2e", 0, 0.5, 0.5]], "relaxed_in": "r²SCAN", "starting_structure": "a calculated one from the Alexandria database"}, "values": {"sites": {"Mo": {"Vzz_1e21_V_per_m2": -1.03, "asymmetry": 0.0, "Vzz_axis": "along c", "isotope": "95Mo", "quadrupole_coupling_size_MHz": 0.548, "highest_NQR_line_MHz": 0.165}, "Ni": {"Vzz_1e21_V_per_m2": -0.26, "asymmetry": 0.0, "isotope": "61Ni", "quadrupole_coupling_size_MHz": 1.0, "highest_NQR_line_MHz": 0.501}, "Ru": {"Vzz_1e21_V_per_m2": 3.96, "asymmetry": 0.03, "isotope": "101Ru", "quadrupole_coupling_size_MHz": 44.1, "highest_NQR_line_MHz": 13.2}}}, "ground_state": {"method": "r²SCAN", "program": "our DFT code", "energy_above_hull_meV_per_atom": 49, "magnetic_order": "none"}, "notes_on_the_results": {"notes": ["By Löwdin's projections, Mo's d orbitals hold 5.20 electrons, and dxy + dx²−y² − (dxz + dyz)/2 − dz² is −0.03, with z along the axis of Vzz. These counts move charge from anions to cations, so they compare only between sites with like neighbours, and to about 0.03 electron. A positive imbalance makes Vzz more positive, but uneven p orbitals, which aren't counted, often outweigh it.", "At Ni and Ru, a coarser mesh of k-points may change the gradient by up to a quarter, or by 0.04 × 10²¹ V/m² where it is small."]}, "run_times": {"this_property": ["Our DFT code, r²SCAN single point with electric field gradients (4 atoms, 18,522 k-points): 17 s on 16 vCPUs (AMD EPYC).", "Our DFT code, r²SCAN single point with electric field gradients (4 atoms, 7,200 k-points): 22 s on 4 vCPUs (Intel Xeon).", "Our DFT code, r²SCAN single point (4 atoms, 3,888 k-points): 14 s on 4 vCPUs (AMD EPYC).", "Together these used 6.9 vCPU-minutes."]}}